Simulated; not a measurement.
{"material": "HfNBr on BiTeCl", "family": "stacked monolayers of unlike semiconductors", "design": {"first": "BiTeCl", "second": "HfNBr"}, "what": "The band offsets of one monolayer on another. The barrier for an electron is the second sheet's conduction edge less the first's, and for a hole the first's valence edge less the second's. Where a sheet's two faces are of different elements, the one named last faces the other sheet. A polar sheet's free structure may be given either way up. No sheet's stability was tested. Structures are Cartesian, in Å.", "method": "The programs are VASP 6.6.1 (our patched build r9) and our DFT code, both without spin polarisation. Each free sheet is relaxed in r²SCAN+rVV10 in VASP, within its structure type, after a rough relaxation in PBEsol. Its band edges against the vacuum are from HSE06 in VASP, plus a shift by spin–orbit coupling. Its r²SCAN edges, which are given for comparison, are also VASP's, without the coupling. For BiTeCl, the spin–orbit shift is the difference between HSE06's bands with and without the coupling, in our DFT code. That sheet's bands are then interpolated onto a finer k-mesh, with the help of r²SCAN's bands with the coupling, also from our DFT code. The rise in the vacuum level across BiTeCl is from HSE06 in VASP, plus what the coupling adds to it in our DFT code's HSE06. For HfNBr, the spin–orbit shift is from r²SCAN in VASP. A slightly strained common cell gives the spacing, the binding and the dipole that joining makes, which is added to the offsets. The stack is relaxed in r²SCAN+rVV10 in VASP, with no dipole correction. Its binding and dipole are from single points in r²SCAN+rVV10 in our DFT code, with a dipole correction and without spin–orbit coupling. The common cell stands for a twisted or incommensurate stack, on which the spacing and binding depend. The sheets' mixing of states and screening of each other are left out, as are excitons, and an alloy is one ordered cell. The check against measurements used only VASP, with spin–orbit shifts from r²SCAN, so the steps in our DFT code are untested against measurement.", "check_against_measurements": {"summary": "No barrier for electrons was scored against a measurement in this family. Five between dichalcogenides of Mo, W or Pt were missed by 0.07 eV on average (Baranowski 2017, Li 2021, Catanzaro 2023, Zhao 2024, Zhang 2025). The one that was found for another sheet, from MoS₂ into BN, is converted from two measurements for holes that disagree (Xing 2020, Huberich 2026), and the calculation is 1.3 eV under their mean. The barrier for holes failed its check, mostly through doubtful measurements that it missed by up to 2.8 eV, as from WSe₂ into SnS₂ (Zribi 2019). It was 0.4 to 0.5 eV too small into BN from three dichalcogenides (Ulstrup 2019, Sushko 2020, Magorrian 2022), and 0.4 too large from MoSe₂ into PbI₂ (Xiao 2020). From WS₂ into GaS it is 0.97 eV, against 0.58 for stoichiometric GaS and 0.92 for a sulphur-poor film (Lu 2021). The least change below is a guess from those misses. No binding energy was checked.", "properties": {"barrier for electrons": {"bar": "unchecked", "least_change_taken_as_resolved": "0.6 eV"}}, "failed": {"barrier for holes": "an error in a change of 1.12 eV, against a bar of 0.35 and 1.07 for predicting no change, mostly through three doubtful measurements among nine"}}, "caution": "Some of these results are doubtful; see the notes after them.", "first": {"name": "BiTeCl", "formula": "BiTeCl", "structure_type": "octahedra, like CdI₂", "edges_against_the_facing_vacuum_eV": {"r2SCAN": {"valence": -7.133, "conduction": -4.96}, "HSE06": {"valence": -7.416, "conduction": -4.944}, "HSE06_with_spin_orbit_shift": {"valence": -7.183, "conduction": -5.846}}, "edges_in_this_cell's_zone": ["Γ", "Γ"], "gap_eV": 1.337, "least_direct_gap_eV": 1.337, "vacuum_rise_from_far_to_facing_side_eV": 1.3, "before_relaxing": {"symbols": ["Cl", "Bi", "Te"], "cell": [[3.7752, 0.0, 0.0], [-1.8876, 3.269419, 0.0], [0.0, 0.0, 17.550974]], "positions": [[0.0, 2.179613, 7.0], [0.0, 0.0, 8.489593], [1.8876, 1.089806, 10.550974]]}, "relaxed": {"symbols": ["Cl", "Bi", "Te"], "cell": [[4.247868, 0.0, 0.0], [-2.123934, 3.678762, 0.0], [0.0, 0.0, 17.38931]], "positions": [[-0.0, 2.452508, 7.0], [-0.0, 0.0, 8.623537], [2.123934, 1.226254, 10.38931]]}}, "second": {"name": "HfNBr", "formula": "HfNBr", "structure_type": "like β-ZrNCl", "edges_against_the_facing_vacuum_eV": {"r2SCAN": {"valence": -6.532, "conduction": -4.19}, "HSE06": {"valence": -6.974, "conduction": -3.95}, "HSE06_with_spin_orbit_shift": {"valence": -6.949, "conduction": -3.977}}, "edges_in_this_cell's_zone": ["0.17 Å⁻¹ from Γ", "K"], "gap_eV": 2.972, "least_direct_gap_eV": 3.448, "vacuum_rise_from_far_to_facing_side_eV": 0.0, "before_relaxing": {"symbols": ["Br", "Hf", "N", "N", "Hf", "Br"], "cell": [[3.62, 0.0, 0.0], [-1.81, 3.135012, 0.0], [0.0, 0.0, 20.620879]], "positions": [[1.81, 1.045004, 7.0], [0.0, 0.0, 9.010439], [-0.0, 2.090008, 9.460439], [0.0, 0.0, 11.160439], [-0.0, 2.090008, 11.610439], [1.81, 1.045004, 13.620879]]}, "relaxed": {"symbols": ["Br", "Hf", "N", "N", "Hf", "Br"], "cell": [[3.603052, 0.0, 0.0], [-1.801526, 3.120334, 0.0], [0.0, 0.0, 20.526347]], "positions": [[1.801526, 1.040111, 7.0], [0.0, -0.0, 8.972012], [0.0, 2.080223, 9.402258], [0.0, -0.0, 11.124088], [0.0, 2.080223, 11.554334], [1.801526, 1.040111, 13.526347]]}}, "alignment": "type II, with electrons in BiTeCl and holes in HfNBr, 1.11 eV apart", "barriers_from_first_into_second_eV": {"electron": 1.858, "hole": -0.223}, "stack": {"principal_strains": [[-0.0102, -0.0102], [0.0106, 0.0106]], "spacing_A": 3.389, "rigid_binding_meV_per_A2": 10.6, "rise_of_second_sheet_by_the_dipole_eV": -0.011, "before_relaxing": {"symbols": ["Cl", "Bi", "Te", "Cl", "Bi", "Te", "Cl", "Bi", "Te", "Br", "Hf", "N", "N", "Hf", "Br", "Br", "Hf", "N", "N", "Hf", "Br", "Br", "Hf", "N", "N", "Hf", "Br", "Br", "Hf", "N", "N", "Hf", "Br"], "cell": [[7.282207, 0.0, 0.0], [-3.641103, 6.306576, 0.0], [0.0, 0.0, 27.227657]], "positions": [[2.427403, 4.204384, 10.38931], [0.0, 4.204384, 8.765773], [1.213701, 2.102192, 7.0], [2.427402, 0.0, 10.38931], [0.0, 0.0, 8.765773], [-2.427402, 4.204384, 7.0], [-1.213701, 2.102192, 10.38931], [3.641104, 2.102192, 8.765773], [4.854805, 0.0, 7.0], [5.771655, 1.221096, 20.227657], [-1.510552, 3.323288, 18.255645], [0.31, 2.272192, 17.825399], [-1.510552, 3.323288, 16.103569], [0.31, 2.272192, 15.673323], [5.771655, 1.221096, 13.70131], [2.130552, 1.221096, 20.227657], [2.130552, 3.323288, 18.255645], [3.951104, 2.272192, 17.825399], [2.130552, 3.323288, 16.103569], [3.951104, 2.272192, 15.673323], [2.130552, 1.221096, 13.70131], [3.951104, 4.374384, 20.227657], [0.31, 0.17, 18.255645], [-1.510551, 5.42548, 17.825399], [0.31, 0.17, 16.103569], [-1.510551, 5.42548, 15.673323], [3.951104, 4.374384, 13.70131], [0.31, 4.374384, 20.227657], [3.951104, 0.17, 18.255645], [2.130552, 5.42548, 17.825399], [3.951104, 0.17, 16.103569], [2.130552, 5.42548, 15.673323], [0.31, 4.374384, 13.70131]]}, "relaxed": {"symbols": ["Cl", "Bi", "Te", "Cl", "Bi", "Te", "Cl", "Bi", "Te", "Br", "Hf", "N", "N", "Hf", "Br", "Br", "Hf", "N", "N", "Hf", "Br", "Br", "Hf", "N", "N", "Hf", "Br", "Br", "Hf", "N", "N", "Hf", "Br"], "cell": [[7.282207, 0.0, 0.0], [-3.641103, 6.306576, 0.0], [0.0, 0.0, 27.301255]], "positions": [[2.423014, 4.204314, 10.432165], [3.2e-05, 4.204511, 8.789647], [1.214, 2.101005, 7.000045], [2.428355, -0.008063, 10.428002], [0.000213, -0.000766, 8.786319], [-2.428557, 4.204466, 7.000124], [-1.210097, 2.110607, 10.420626], [3.640594, 2.102546, 8.786157], [4.85553, 0.000934, 7.0], [5.771532, 1.221082, 20.301255], [-1.509931, 3.323395, 18.336517], [0.310737, 2.271964, 17.917712], [-1.510068, 3.323595, 16.200254], [0.31039, 2.272222, 15.778574], [5.769194, 1.2136, 13.826491], [2.130434, 1.220893, 20.301229], [2.130891, 3.323605, 18.336399], [3.951444, 2.271976, 17.917863], [2.130334, 3.324964, 16.20014], [3.950779, 2.27226, 15.779112], [2.128164, 1.227564, 13.818631], [3.950775, 4.374155, 20.301161], [0.310649, 0.169801, 18.336823], [-1.510336, 5.424975, 17.918271], [0.310596, 0.169692, 16.20075], [-1.510971, 5.42514, 15.777862], [3.956166, 4.375473, 13.813122], [0.30991, 4.374172, 20.301195], [3.951232, 0.169578, 18.336622], [2.130958, 5.425915, 17.918031], [3.949727, 0.169133, 16.200482], [2.130502, 5.426339, 15.778361], [0.308161, 4.374437, 13.806434]]}}, "notes_on_the_results": {"warnings": ["One barrier is too near zero for this method to settle the type of alignment."]}, "run_times": ["HSE06 bands of a free sheet in our DFT code, on 12×12 k-points (3 atoms): 20 s on 16 vCPUs (Intel Xeon).", "HSE06 bands of a free sheet with spin–orbit coupling in our DFT code, on 12×12 k-points (3 atoms): 348 s on 16 vCPUs (Intel Xeon).", "r²SCAN bands of a free sheet with spin–orbit coupling in our DFT code, on 24×24 k-points (3 atoms): 67 s on 16 vCPUs (AMD EPYC).", "single point in r²SCAN+rVV10, in our DFT code, 3 runs (9 to 33 atoms): 10 to 36 s each on 8 vCPUs (AMD EPYC)."]}